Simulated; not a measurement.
{"film": "Ni2Al3", "face": "Ni₂Al₃(10-11)", "precursor": "NiCp2", "co_reactants": ["Al(CH3)3"], "abbreviations": {"CpH": "cyclopentadiene, C5H6", "Cp": "cyclopentadienyl, C5H5"}, "about": "A calculated cycle of thermal atomic layer deposition (ALD), in growth on one face of the film itself, so it says nothing of nucleation on another material. Its values are calculated, and use a measurement only where they say so. The precursor and the process may never have been tried, and volatility wasn't calculated. * marks an adsorbed species, (g) a gas and (s) a solid. Formulas show which atoms are joined, and no multiple bonds.", "caveat": "In rev-vdW-DF2's tests of this slab with Cl, CO and an adatom, a finer k-mesh than the energies' moved an energy of adsorption by up to 0.01 eV (0.9%), a wider cell (where the site was the same) by 0.01 eV (0.9%), and more held layers by 0.04 eV (2.9%), where the percentages are of those energies' mean size.", "series": ["Thermal ALD on Ni₂Al₃(10-11) with Al(CH3)3, in which the metal's precursor changes", "Thermal ALD on Ni₂Al₃(10-11) from NiCp2, in which the co-reactant changes", "Thermal ALD from NiCp2 and Al(CH3)3, in which the film or its face changes"], "conditions": "NiCp2 at 10 Pa for 2 s, then Al(CH3)3 at 100 Pa for 10 s, each followed by 5 s in vacuum. Single Al(CH3)3 units are in equilibrium with larger molecules, which are taken to land as such units with no barrier.", "method": {"slab": "The slab was cut from the crystal at rev-vdW-DF2's lattice (a = 4.023, c = 4.895 Å), and is 8.5 Å thick, with its lowest 56% of atoms held and Al outermost. In rev-vdW-DF2 it had the lowest surface energy of 27 endings of 9 low-index faces that aren't polar, each in its smallest cell, at chemical potentials midway between those of the film's equilibria with its two neighbouring solids.", "dft": "Plane-wave PAW DFT in our DFT code. Each adsorbed fragment and each step was calculated alone on a slab about 11 to 14 Å wide. Learned potentials proposed poses and paths, and rev-vdW-DF2 gave the structures and the adsorbates' harmonic vibrations. r²SCAN+rVV10, optB88-vdW and RPBE are single points on those. optB88-vdW is close kin to rev-vdW-DF2, so their agreement shows little. RPBE has no dispersion, and can leave a molecule unbound on those structures, which acts as a false barrier to its landing, so its kinetics means little for bulky precursors.", "network": "The steps were listed by rule: the loss of each ligand, the scissions of small fragments, chosen transfers of H and of ligands, and the ways to volatile products. A step outside that list may be faster. A metal complex or silane that any of our cycles doses is taken only in the pose in which it lands, even where a step makes it on the face. Some have a form that is lower by 0.2 to about 2 eV, so such a step can be far too slow. A larger ligand breaks down only by the one or two routes that a rough search with the learned potential PET-MAD found easiest, and takes H in one order. That choice matters: for one Ru precursor, adding other cycles' carbon fragments cut the growth 7 to 600 times, and the precursor's own deposition thousands of times. The co-reactant by itself runs on all this cycle's steps, which depend on the precursor's ligands, so its own deposit, and whether growth counts as self-limited, can differ greatly between cycles on one face.", "rates": "Harmonic transition-state theory, on the adsorbates' own modes less a saddle's lowest, with those under 50 cm⁻¹ raised to that, and ideal gases with their full entropy. There's no tunnelling, and equivalent paths count once. Diffusion and a molecule's landing in its adsorbed state are assumed to have no barrier. An atom joins or leaves a solid, with no barrier, as a bare adatom. On a flat face a lone one usually lies well above the solid, so the last ligand may leave more easily at a real step or island. A metal atom can also do so with one of the face's O, as at a kink, and in a further run with one halogen. Either can give etching, which may or may not be real. Where DFT's layers of a compound film's own elements, or of Al or Zn, gather into islands, atoms also pass straight between those and the solids, which can speed etching as well as growth, though a step's values are a lone adatom's. Other atoms first have to leave theirs.", "simulation": "Our own mean-field rate equations, with 15 sites a nm² and nothing fitted to measurements, ran from the clean face for up to 100 cycles. Residues can go on building up for thousands, so even a growth that isn't marked as still changing may later fall, or stop. By-products never return, one with a metal, Si or B but no C or H leaves no faster than its vapour pressure in that functional allows (where it isn't also a reactant, and the calculated solids and 100 Pa of O2 can make it up; RPBE's is often many powers of ten above the others', and can give false etching), and the face keeps its structure. In a cycle, residues stay on top and block the face, and a solid that their chemical potentials favour is only noted. The precursor was also run by itself, on the steps that all its cycles on this face share, and once more with its metal's carbides, nitrides, oxides and phosphides free to grow and one atomic layer of the film within reach. Any carbon of its own can also become graphite, with no barrier, in a third such run, and in no other. In those three its own O, and its N except on a nitride, are crowded as its other fragments are. No other solid has a surface of its own, so the model can miss the growth of an oxide that ends a real window. The cycles ended sooner only where they repeated exactly, or were very slow to integrate. Any others are marked as still changing if their deposit varied by over 5% plus 0.005 atoms a nm² in the last 30, unless they swing. A swing's mean can depend on the time steps. The metal and each calculated compound of the film's two elements can grow, with no barrier to nucleation or to mixing, though a bare metal atom reaches a compound only through its pure solid, and one atomic layer of the earlier film can react in each cycle, or in the whole of a reactant's run by itself. Many windows rest on that depth. Bare foreign adatoms that are under 1e-20 a site name no solid, unless the face also holds islands of them, or bare carbon chains.", "crowding": "A fragment's binding weakens as in DFT's layers of it, or of one with the same two or more atoms other than H, and steeply beyond the densest, which a small cell can make too sharp for a large ligand. Any other, and NH3, is raised by the layer's spreading pressure times its van der Waals footprint, and if it's volatile by at most its binding. Any attraction in DFT's layers is left out, unless single atoms gather into islands. A gas with a calculated vapour pressure counts as volatile above 1e-4 Pa, a sharp switch that can itself start or stop the growth. Only this cycle's own layers lend their curves, so another cycle on this face may crowd the same fragment differently. A molecule that may lie on top of the layer takes almost no room, so one that evaporates slowly can pile up past a layer. A metal complex's saddle is raised as its reactants are, and any other by the mean of its two sides. There are no hydrogen bonds between unlike species, so NH3 and H2O are hindered too much. In 5678 of our rev-vdW-DF2 calculations of a fragment or a saddle in a layer of another, made after this rule was chosen, the mean rise was 0.52 eV, and 0.80 eV by this rule, whose mean error was 0.50 eV (77% of the rises' mean size). 40% of those layers were of O, CO, Cl or F, and 75% on pure metals. A full layer can jam, since a step's products need their whole size in it, which can give a false lack of growth. Growth can be very sensitive to those sizes: making one residue 7% smaller cut one cycle's a hundredfold, and giving fragments that differ only in H their own sizes, in place of one, moved some onsets by over 200 K, in several functionals alike. The model also assumes that H crowds only H, that bare metal atoms crowd only each other, that a co-reactant's own O, N, halogen, Si, B, Al or Zn species crowd only each other (but for O beside a halide or oxide precursor), and that all the rest crowd each other. In DFT's layers those groups do crowd each other. The assumption stands in for a real layer's defects and for reactions on top of it, so the groups' amounts can add up to more than a real face holds. One further run has a single group. Where a layer was calculated in two cells, and its lone fragment binds more strongly in the wider one than in the narrower, that gain is left out, as is any smaller repulsion."}, "checks_against_measurements": ["This model missed our pass mark against published processes (70% of each outcome right, and temperatures within 50 K, better than guessing their median and 75% in order). So did an earlier version, whose cases guided its changes. It ran at its own doses, on flat faces, and is fitted to no case, but wasn't built blind to any. Growth counted, self-limited or not, at any temperature that the paper tried, unless one foreign solid stayed favoured. The figures are rev-vdW-DF2's. Its new cases are too few for a pass. Of 6 processes that grew the metal, it grew it in 3, but all of those are just old cases with one more dose. In 6 that grew an oxide or a nitride, it grew no metal, but nothing else either. For 7 precursors, its temperatures of decomposition were a mean 219 K from the published ones (42% of the absolute temperature; +162 K with its sign), or 120 K (23%; +40 K) if their carbon can become graphite, against 85 K for guessing their median. Many of the published ones are only upper bounds, and one is disputed. On the old cases, which are no test of the changes, it grew the metal in 19 of the 24 that did (RPBE in 4, and rev-vdW-DF2 in 2 if every adsorbate crowds every other), and wrongly in 3 of the 11 that didn't. It was off by 78 K (16%; +58 K) in 18 lowest reported temperatures of growth, against 47 K for guessing, and by 267 K (50%; +255 K) in 8 of decomposition, or 126 K (24%; +37 K) with graphite, against 86 K. Temperatures outside 50 to 650 °C count as those ends, and without graphite 9 of the 15 precursors didn't decompose below 650 °C. Most of the processes that grew the metal burn the ligands of Ru, Rh or Ir, and none confirms the model's growth from a chloride, or of a silicide or an aluminide.", "The model also missed our pass mark on published processes for Co, Cu, Ni, Pt, W and four nitrides, with no silicide or aluminide among them. They were listed beforehand, but the model was then changed after runs on closely related cycles, and a few weren't calculated. In rev-vdW-DF2 it grew the metal in 13 of 15 that did (7 if every adsorbate crowds every other, and 4 in RPBE), though two of those were only a Cu precursor's own decomposition. The count stayed at 13 until more of nitrogen's steps were added, which made it 14, but that came after these results had been seen, so the gain is no test. It grew the metal in just 2 of 12 more that had been set aside as poorer tests. It grew a conducting nitride in 2 of 10 that did, and only from 450 °C. Of 28 that gave an oxide, another nitride or nothing, it wrongly grew the conductor in 11 (4 with that crowding), and nothing in 14. With O₂ or O₃ as the only co-reactant, all 12 processes of Co, Cu, Ni and W really gave oxides, but it gave the metal in 7. It was off by a mean 122 K (23% of the absolute temperature; +89 K with its sign) in 11 lowest reported temperatures of growth, most of all on the nitrides, against 79 K for guessing their median. In 11 temperatures of decomposition, many only bounds and none on Cu or Ni, it was off by 264 K (51%; +264 K), or 135 K (26%; +84 K) with graphite, against 66 K. Those figures count as 650 °C the 2 that didn't grow below that, and the 7 that didn't decompose (1 with graphite).", "Against the tabulated enthalpies of 26 whole reactions of 12 precursors (halides, carbonyls and RuO₄), for each molecule of precursor, the mean absolute error was 1.57 eV (47% of the mean size) in rev-vdW-DF2, 1.59 (47%) in r²SCAN+rVV10, 1.94 (57%) in optB88-vdW and 1.76 (52%) in RPBE. Every one was too far uphill in every method, so the methods' spread doesn't show this error. VASP repeated three of them in all but RPBE, and was a further 0.05 to 0.36 eV uphill (2% to 13% of the error). In rev-vdW-DF2, 93 differences between them of over 0.3 eV (5.1 on average) were 15% off, and 95% had the right sign. So rev-vdW-DF2 missed our pass mark (0.5 eV and 15%). For 3 that burn two precursors' ligands, the mean absolute error was 5.53 eV (8.9% of the mean size) in rev-vdW-DF2, 4.46 (7.1%) in r²SCAN+rVV10, 5.67 (9.1%) in optB88-vdW and 4.88 (7.8%) in RPBE. So rev-vdW-DF2 missed our pass mark (the same).", "Against 15 barriers of small molecules on Ru, Rh, Ir and NiAl, derived from measurements (three are those of functionals that match molecular beams, one of them RPBE), the mean absolute error was 0.41 eV (46% of the mean size) in rev-vdW-DF2, 0.50 (55%) in r²SCAN+rVV10, 0.35 (39%) in optB88-vdW and 0.16 (18%) in RPBE. On average rev-vdW-DF2 put the 7 from the gas 0.56 eV (77%) too low, the 5 splittings on the surface 0.29 eV (31%) too low and the 3 recombinations 0.28 eV (22%) too high. In rev-vdW-DF2, 29 differences between them of over 0.2 eV (0.87 on average) were 58% off, and 86% had the right sign. So rev-vdW-DF2 missed our pass mark (0.2 eV and 25%, with differences under 50% off and 85% right in sign). RPBE met it. Trends between faces are barely tested. No measured case had a halogen, a precursor or a large ligand, or was on Mo or a silicide.", "Against 9 binding energies of H, O and small molecules on Ru, Rh and Ir, derived from measurements, the mean absolute error was 0.33 eV (29% of the mean size) in rev-vdW-DF2, 0.49 (43%) in r²SCAN+rVV10, 0.33 (29%) in optB88-vdW and 0.29 (25%) in RPBE. In rev-vdW-DF2, all of them were too strong. RPBE's error is mostly that of NH₃ and two alkanes, which it binds too weakly or not at all. In rev-vdW-DF2, 7 differences between them of over 0.2 eV (0.61 on average) were 25% off, and 100% had the right sign. So rev-vdW-DF2 missed our pass mark (0.2 eV and 25%, with differences under 50% off and 85% right in sign). Trends between faces are barely tested. No measured case had a halogen, a precursor or a large ligand, or was on Mo or a compound."], "this_network": {"fragments": 51, "steps": {"with a saddle": 66, "with an estimated top": 1}, "layers": 11}, "how_steps_are_given": "Each functional's list is the reaction energy and the barrier (electronic, in eV), and log10 of the rate constant per second at 200, 300 and 400 °C. All are for the bare face, and count from reactants that lie apart, so crowding changes them. A rate is the constant times each reactant's coverage, and a landing's is for one site at its dose's pressure. The bonds and the prefactor are rev-vdW-DF2's, and the prefactor goes with the electronic barrier at 300 °C. The lists of fastest steps rank only scissions, chosen transfers and desorption, and not additions or most other reverse steps, which may be faster.", "cycle": {"simulation": "rev-vdW-DF2's at 400 °C", "outcome": "the cycles deposit an excess of the co-reactant's metal, with solid C favoured; the co-reactant by itself, from the clean face, goes on depositing its own metal", "route": "A closed route for one unit of film, which doesn't run at any useful rate. It's pieced together from the commonest steps in any of that simulation's cycles, with a preference for taking up a co-reactant and for ordinary by-products. It builds more of a large ligand than it takes up, by running that ligand's breakdown backwards. That is unlikely to be real, as the listed steps can make few other large molecules.", "net": {"reaction": "2 NiCp2(g) + 3 Al(CH3)3(g) → Ni2Al3(s) + 69/14 CpH(g) + 61/14 CH4(g)", "electronic energy, and free energy at 200, 300 and 400 °C with each gas at 1 bar, in eV": {"rev-vdW-DF2": [-5.41, -7.0, -7.34, -7.65], "r²SCAN+rVV10": [-4.48, -6.08, -6.41, -6.72], "optB88-vdW": [-4.99, -6.59, -6.92, -7.23], "RPBE": [-5.17, -6.76, -7.09, -7.4]}, "agreement": "The functionals agree on the sign at 300 °C, where they differ by up to 0.93 eV, or 13% of its mean size.", "by_other_methods": {"about": "Enthalpy at 298 K, partly from measurement. The gases and the solid's free atoms are in each method, in Gaussians, with rev-vdW-DF2's vibrations. The atoms condense by their elements' measured enthalpies of sublimation (CRC Handbook, 2000), and a compound forms from its elements in rev-vdW-DF2. It has no spin–orbit coupling, whose lowering of a heavy atom would put deposition further downhill. No rate or simulation uses it. Against the tabulated enthalpies of 12 reductions of gaseous halides and oxides by H₂, the mean absolute error was 0.46 eV (20% of the mean size) in ωB97M-V, 0.55 (23%) in ωB97M(2) and 0.35 (15%) in CCSD(T). So ωB97M-V missed our pass mark (0.5 eV and 15%). On the 26 reactions by which the slabs' methods were checked, the mean absolute error was 0.72 eV (21% of the mean size) in ωB97M-V, 0.85 (25%) in ωB97M(2) and 0.32 (9.4%) in CCSD(T). On the 3 that burn ligands, the mean absolute error was 1.68 eV (2.7% of the mean size) in ωB97M-V, 1.68 (2.7%) in ωB97M(2) and 0.32 (2.1%) in CCSD(T) (on the 1 that gave a value). No scored case had Rh or Ir. The double hybrid ωB97M(2) can break down on Ni and Co complexes: it gives 4.0 eV for Ni(CO)4 → Ni + 4 CO, over twice CCSD(T)'s 1.9. No scored case had Co.", "enthalpy_at_25_°C_eV": {"CCSD(T)": -3.67, "ωB97M-V": -4.5, "ωB97M(2)": -2.82}}}, "doses": [{"dose": "NiCp2", "sum": "2 NiCp2(g) + 2.262 Al(CH3)* + 0.7381 Al* + 13/14 cyclo[CCCHCHCH]* → Ni2Al3(s) + 69/14 CpH(g) + 2.262 C*", "steps": [{"step": "NiCp2(g) → NiCp2*", "times": "2", "rev-vdW-DF2": [-1.91, 0.0, 3.8, 3.7, 3.7], "r²SCAN+rVV10": [-1.6, 0.0, 3.8, 3.7, 3.7], "optB88-vdW": [-1.95, 0.0, 3.8, 3.7, 3.7], "RPBE": [-0.85, 0.0, 3.8, 3.7, 3.7]}, {"step": "NiCp2* → Ni(Cp)* + (Cp)*", "times": "2", "note": "Its top is the highest of several saddles.", "rev-vdW-DF2": [-3.15, 2.4, 4.3, 5.6], "r²SCAN+rVV10": [-3.32, 1.0, 3.4, 5.1, 6.3], "optB88-vdW": [-3.19, 1.05, 2.8, 4.7, 5.9], "RPBE": [-2.71, -0.3, 2.0, 3.7], "bonds_at_the_saddle": "Ni–C 2.16 Å", "log10_prefactor": 13.9}, {"step": "Al(CH3)* → Al* + CH3*", "times": "2.262", "rev-vdW-DF2": [-0.22, 0.72, 4.6, 5.9, 6.8], "r²SCAN+rVV10": [-0.18, 0.81, 3.6, 5.1, 6.1], "optB88-vdW": [-0.22, 0.76, 4.2, 5.5, 6.5], "RPBE": [-0.11, 0.93, 2.4, 4.0, 5.2], "bonds_at_the_saddle": "Al–C 2.46 Å", "log10_prefactor": 12.2}, {"step": "CH3* → CH2* + H*", "times": "2.262", "rev-vdW-DF2": [-0.02, 1.44, -1.7, 0.7, 2.4], "r²SCAN+rVV10": [0.0, 1.56, -2.9, -0.3, 1.5], "optB88-vdW": [-0.07, 1.49, -2.2, 0.3, 2.1], "RPBE": [0.02, 1.5, -2.4, 0.2, 1.9], "bonds_at_the_saddle": "C–H 1.63 Å", "log10_prefactor": 13.4}, {"step": "CH2* → CH* + H*", "times": "2.262", "rev-vdW-DF2": [-0.58, 1.22, 1.4, 3.5, 4.9], "r²SCAN+rVV10": [-0.78, 1.17, 2.0, 4.0, 5.4], "optB88-vdW": [-0.6, 1.27, 1.0, 3.1, 4.6], "RPBE": [-0.43, 1.39, -0.3, 2.1, 3.7], "bonds_at_the_saddle": "C–H 1.60 Å", "log10_prefactor": 14.3}, {"step": "CH* → C* + H*", "times": "2.262", "rev-vdW-DF2": [0.57, 1.95, -6.3, -2.9, -0.5], "r²SCAN+rVV10": [0.58, 2.11, -8.0, -4.3, -1.7], "optB88-vdW": [0.5, 1.93, -6.1, -2.7, -0.3], "RPBE": [0.61, 2.03, -7.1, -3.6, -1.0], "bonds_at_the_saddle": "C–H 1.79 Å", "log10_prefactor": 14.3}, {"step": "cyclo[CCCHCHCH]* + H* → cyclo[CCHCHCHCH]*", "times": "13/14", "rev-vdW-DF2": [0.36, 1.72, -5.0, -1.8, 0.4], "r²SCAN+rVV10": [0.53, 1.83, -6.1, -2.8, -0.4], "optB88-vdW": [0.41, 1.79, -5.8, -2.5, -0.2], "RPBE": [0.24, 1.76, -5.4, -2.2, 0.1], "bonds_at_the_saddle": "C–H 1.65 Å", "log10_prefactor": 13.3}, {"step": "Ni(Cp)* → Ni* + (Cp)*", "times": "41/14", "rev-vdW-DF2": [0.71, 1.43, -2.2, 0.2, 2.0], "r²SCAN+rVV10": [1.11, 1.73, -5.3, -2.4, -0.2], "optB88-vdW": [0.59, 1.36, -1.5, 0.8, 2.5], "RPBE": [0.89, 1.75, -5.6, -2.6, -0.4], "bonds_at_the_saddle": "Ni–C 2.28 Å", "log10_prefactor": 12.8}, {"step": "(Cp)* + H* → CpH*", "times": "69/14", "rev-vdW-DF2": [0.13, 0.9, 3.5, 5.2, 6.4], "r²SCAN+rVV10": [0.09, 0.91, 3.3, 5.1, 6.3], "optB88-vdW": [0.19, 0.92, 3.2, 4.9, 6.2], "RPBE": [0.09, 0.82, 4.3, 5.9, 7.0], "bonds_at_the_saddle": "C–H 1.67 Å", "log10_prefactor": 13.1}, {"step": "CpH* → CpH(g)", "times": "69/14", "rev-vdW-DF2": [1.99, 1.99, -2.6, 1.0, 3.4], "r²SCAN+rVV10": [2.13, 2.13, -4.2, -0.3, 2.4], "optB88-vdW": [2.02, 2.02, -3.0, 0.7, 3.2], "RPBE": [1.03, 1.03, 7.6, 9.4, 10.6], "log10_prefactor": 18.5}, {"step": "Ni* + cyclo[CCHCHCHCH]* → Ni(cyclo[CCHCHCHCH])*", "times": "13/14", "rev-vdW-DF2": [-0.49, 0.98, 2.7, 4.5, 5.8], "r²SCAN+rVV10": [-0.84, 0.9, 3.5, 5.2, 6.3], "optB88-vdW": [-0.36, 1.03, 2.1, 4.1, 5.4], "RPBE": [-0.53, 1.06, 1.8, 3.8, 5.1], "bonds_at_the_saddle": "Ni–C 3.08 Å", "log10_prefactor": 13.1}, {"step": "Ni(cyclo[CCHCHCHCH])* + H* → Ni(Cp)*", "times": "13/14", "rev-vdW-DF2": [-0.26, 1.31, -0.3, 2.1, 3.7], "r²SCAN+rVV10": [-0.27, 1.44, -1.7, 0.9, 2.7], "optB88-vdW": [-0.21, 1.39, 1.4, 3.1], "RPBE": [-0.33, 1.37, -0.9, 1.5, 3.3], "bonds_at_the_saddle": "C–H 1.58 Å", "log10_prefactor": 13.6}, {"step": "Ni* → Ni(s)", "times": "2", "reaction_energy_eV": {"rev-vdW-DF2": 0.06, "r²SCAN+rVV10": -0.2, "optB88-vdW": 0.13, "RPBE": 0.2}}, {"step": "3/4 Ni(s) + Al* → 1/4 Ni3Al4(s)", "times": "1.683", "reaction_energy_eV": {"rev-vdW-DF2": -1.03, "r²SCAN+rVV10": -1.13, "optB88-vdW": -0.97, "RPBE": -0.96}}, {"step": "Ni(s) + Al* → NiAl(s)", "times": "0.7381", "reaction_energy_eV": {"rev-vdW-DF2": -1.23, "r²SCAN+rVV10": -1.34, "optB88-vdW": -1.15, "RPBE": -1.17}}, {"step": "3 NiAl(s) + Al* → Ni3Al4(s)", "times": "0.246", "reaction_energy_eV": {"rev-vdW-DF2": -0.41, "r²SCAN+rVV10": -0.5, "optB88-vdW": -0.42, "RPBE": -0.34}}, {"step": "2 Ni3Al4(s) + Al* → 3 Ni2Al3(s)", "times": "1/3", "reaction_energy_eV": {"rev-vdW-DF2": -0.41, "r²SCAN+rVV10": -0.43, "optB88-vdW": -0.48, "RPBE": -0.31}}]}, {"dose": "Al(CH3)3", "sum": "3 Al(CH3)3(g) + 2.262 C* → 2.262 Al(CH3)* + 0.7381 Al* + 13/14 cyclo[CCCHCHCH]* + 61/14 CH4(g)", "steps": [{"step": "Al(CH3)3(g) → Al(CH3)3*", "times": "3", "rev-vdW-DF2": [-1.17, 0.0, 5.0, 4.9, 4.9], "r²SCAN+rVV10": [-1.32, 0.0, 5.0, 4.9, 4.9], "optB88-vdW": [-1.18, 0.0, 5.0, 4.9, 4.9], "RPBE": [-0.38, 0.0, 3.7, 3.2, 2.9]}, {"step": "Al(CH3)3* → Al(CH3)2* + CH3*", "times": "3", "rev-vdW-DF2": [-0.58, 0.0, 12.8, 12.7, 12.7], "r²SCAN+rVV10": [-0.64, 0.02, 12.5, 12.5, 12.5], "optB88-vdW": [-0.58, 0.0, 12.8, 12.8, 12.8], "RPBE": [-0.65, 0.0, 12.9, 12.8, 12.8], "bonds_at_the_saddle": "Al–C 2.43 Å", "log10_prefactor": 12.7}, {"step": "Al(CH3)2* → Al(CH3)* + CH3*", "times": "3", "rev-vdW-DF2": [-0.64, 0.01, 12.8, 12.8, 12.8], "r²SCAN+rVV10": [-0.61, 0.06, 12.3, 12.4, 12.5], "optB88-vdW": [-0.7, 0.0, 12.9, 12.9, 12.9], "RPBE": [-0.75, 0.0, 12.8, 12.8, 12.9], "bonds_at_the_saddle": "Al–C 2.41 Å", "log10_prefactor": 12.9}, {"step": "CH3* → CH2* + H*", "times": "50/21", "values": "as above"}, {"step": "CH2* → CH* + H*", "times": "50/21", "values": "as above"}, {"step": "CH* + C* → CHC*", "times": "13/7", "rev-vdW-DF2": [1.52, 2.9, -17.6, -12.2, -8.4], "r²SCAN+rVV10": [1.87, 3.25, -21.4, -15.3, -11.1], "optB88-vdW": [1.58, 2.99, -18.6, -13.0, -9.1], "RPBE": [1.44, 2.84, -16.9, -11.6, -7.9], "bonds_at_the_saddle": "C–C 1.99 Å", "log10_prefactor": 13.3}, {"step": "CHC* → C2* + H*", "times": "13/14", "rev-vdW-DF2": [0.35, 1.04, 3.2, 5.0, 6.2], "r²SCAN+rVV10": [0.42, 1.04, 3.2, 4.9, 6.2], "optB88-vdW": [0.23, 0.98, 3.9, 5.5, 6.7], "RPBE": [0.44, 1.13, 2.2, 4.2, 5.5], "bonds_at_the_saddle": "C–H 1.71 Å", "log10_prefactor": 14.1}, {"step": "CHC* + H* → C2H2*", "times": "13/14", "rev-vdW-DF2": [-0.66, 0.93, 3.1, 4.8, 6.0], "r²SCAN+rVV10": [-0.63, 0.98, 2.6, 4.4, 5.7], "optB88-vdW": [-0.65, 0.95, 2.9, 4.6, 5.8], "RPBE": [-0.62, 1.01, 2.3, 4.1, 5.4], "bonds_at_the_saddle": "C–H 1.86 Å", "log10_prefactor": 13.0}, {"step": "C2H2* + C2* → CHCHCC*", "times": "13/14", "rev-vdW-DF2": [-0.3, 0.97, 2.5, 4.4, 5.7], "r²SCAN+rVV10": [-0.31, 0.97, 2.5, 4.4, 5.7], "optB88-vdW": [-0.14, 1.05, 1.7, 3.7, 5.1], "RPBE": [-0.45, 0.83, 4.0, 5.6, 6.7], "bonds_at_the_saddle": "C–C 2.15 Å", "log10_prefactor": 12.9}, {"step": "C* + H* → CH*", "times": "0.4048", "rev-vdW-DF2": [-0.57, 1.39, -1.4, 2.9], "r²SCAN+rVV10": [-0.58, 1.54, -3.0, -0.2, 1.8], "optB88-vdW": [-0.5, 1.44, -1.9, 0.7, 2.5], "RPBE": [-0.61, 1.41, -1.7, 0.9, 2.7], "bonds_at_the_saddle": "C–H 1.79 Å", "log10_prefactor": 13.3}, {"step": "CHCHCC* + CH* → CHCHCHCC*", "times": "13/14", "rev-vdW-DF2": [0.56, 2.13, -9.8, -5.8, -3.0], "r²SCAN+rVV10": [0.68, 2.23, -10.8, -6.7, -3.8], "optB88-vdW": [0.58, 2.14, -9.9, -5.9, -3.1], "RPBE": [0.55, 2.22, -10.8, -6.6, -3.7], "bonds_at_the_saddle": "C–C 2.07 Å", "log10_prefactor": 12.9}, {"step": "CHCHCHCC* → cyclo[CCCHCHCH]*", "times": "13/14", "rev-vdW-DF2": [-0.57, 1.47, -2.1, 0.6, 2.6], "r²SCAN+rVV10": [-0.56, 1.6, -3.5, -0.5, 1.6], "optB88-vdW": [-0.51, 1.47, -2.1, 0.7, 2.6], "RPBE": [-0.62, 1.47, -2.1, 0.6, 2.5], "bonds_at_the_saddle": "C–C 2.36 Å", "log10_prefactor": 13.6}, {"step": "Al(CH3)* + H* → Al* + CH4*", "times": "61/14", "rev-vdW-DF2": [0.25, 1.81, -6.1, -2.7, -0.4], "r²SCAN+rVV10": [0.35, 1.92, -7.2, -3.7, -1.2], "optB88-vdW": [0.31, 1.93, -7.3, -3.8, -1.3], "RPBE": [0.19, 1.82, -6.2, -2.8, -0.4], "bonds_at_the_saddle": "Al–C 2.22 Å, C–H 1.50 Å", "log10_prefactor": 13.2}, {"step": "Al* + CH3* → Al(CH3)*", "times": "76/21", "rev-vdW-DF2": [0.22, 0.93, 2.7, 4.4, 5.6], "r²SCAN+rVV10": [0.18, 0.99, 2.1, 3.9, 5.2], "optB88-vdW": [0.22, 0.98, 2.2, 4.0, 5.2], "RPBE": [0.11, 1.04, 1.6, 3.5, 4.8], "bonds_at_the_saddle": "Al–C 2.46 Å", "log10_prefactor": 12.6}, {"step": "CH4* → CH4(g)", "times": "61/14", "rev-vdW-DF2": [0.13, 0.13, 11.2, 11.2, 11.2], "r²SCAN+rVV10": [0.14, 0.14, 11.1, 11.2, 11.2], "optB88-vdW": [0.16, 0.16, 10.8, 11.0, 11.0], "RPBE": [-0.05, 0.0, 13.0, 12.8, 12.6], "log10_prefactor": 12.4}]}]}, "competing_reactions": {"fastest_steps_of_each_reactant_and_ligand": {"NiCp2*": [{"step": "NiCp2* → Ni(Cp)* + (Cp)*", "values": "as above"}, {"step": "NiCp2* → Ni(cyclo[CCHCHCHCH])(Cp)* + H*", "rev-vdW-DF2": [-2.39, 0.3, 2.6, 4.2], "r²SCAN+rVV10": [-2.48, 1.42, -0.3, 2.0, 3.7], "optB88-vdW": [-2.47, 1.33, 0.6, 2.8, 4.4], "RPBE": [-1.8, 1.38, 0.0, 2.3, 4.0], "bonds_at_the_saddle": "C–H 1.75 Å", "log10_prefactor": 14.5}, {"step": "NiCp2* → NiCp2(g)", "rev-vdW-DF2": [1.91, 1.91, -1.6, 1.8, 4.2], "r²SCAN+rVV10": [1.6, 1.6, 1.6, 4.5, 6.5], "optB88-vdW": [1.95, 1.95, -2.1, 1.4, 3.9], "RPBE": [0.85, 0.85, 9.7, 11.2, 12.2], "log10_prefactor": 18.6}], "Al(CH3)3*": [{"step": "Al(CH3)3* → Al(CH3)2* + CH3*", "values": "as above"}, {"step": "Al(CH3)3* → Al(CH3)3(g)", "rev-vdW-DF2": [1.17, 1.17, 5.8, 7.8, 9.2], "r²SCAN+rVV10": [1.32, 1.32, 4.2, 6.5, 8.1], "optB88-vdW": [1.18, 1.18, 5.7, 7.8, 9.2], "RPBE": [0.38, 0.38, 13.0, 13.1, 13.1], "log10_prefactor": 18.1}], "(Cp)*": [{"step": "(Cp)* → cyclo[CCHCHCHCH]* + H*", "rev-vdW-DF2": [0.04, 1.57, -2.0, 0.7, 2.6], "r²SCAN+rVV10": [0.0, 1.54, -1.6, 1.0, 2.9], "optB88-vdW": [-0.01, 1.61, -2.4, 0.3, 2.3], "RPBE": [-0.03, 1.7, -3.4, -0.5, 1.6], "bonds_at_the_saddle": "C–H 1.53 Å", "log10_prefactor": 14.5}, {"step": "(Cp)* → CHCHCHCHCH*", "rev-vdW-DF2": [0.2, 1.62, -3.2, -0.3, 1.7], "r²SCAN+rVV10": [0.08, 1.6, -3.1, -0.2, 1.8], "optB88-vdW": [0.13, 1.63, -3.4, -0.4, 1.7], "RPBE": [0.31, 1.69, -4.0, -1.0, 1.2], "bonds_at_the_saddle": "C–C 2.15 Å", "log10_prefactor": 13.9}], "CH3*": [{"step": "CH3* → CH2* + H*", "values": "as above"}, {"step": "CH3* → CH3(g)", "rev-vdW-DF2": [2.63, 2.63, -11.2, -6.5, -3.3], "r²SCAN+rVV10": [2.53, 2.53, -10.2, -5.7, -2.6], "optB88-vdW": [2.64, 2.64, -11.3, -6.7, -3.4], "RPBE": [2.27, 2.27, -7.3, -3.3, -0.6], "log10_prefactor": 16.6}]}, "the_precursor_alone": {"about": "One dose and purge of the precursor on the clean face at 400 °C, in rev-vdW-DF2's simulation.", "gases_given_off_less_taken_up_per_nm2": {"NiCp2(g)": -3.0, "CpH(g)": 2.7, "H2(g)": 1.7, "AlCp(g)": 0.22}, "left_on_each_nm2": {"cyclo[CCCHCHCH]*": 3.0, "Ni*": 0.2, "CH*": 0.13, "CHCHCH*": 0.05}, "one_of_its_routes": "Ni2Al3(s) + NiCp2(g) → 3 NiAl(s) + CpH(g) + cyclo[CCCHCHCH]* + 1/2 H2(g)", "steps": [{"step": "NiCp2(g) → NiCp2*", "values": "as above"}, {"step": "NiCp2* → Ni(Cp)* + (Cp)*", "values": "as above"}, {"step": "Ni(Cp)* → Ni(cyclo[CCHCHCHCH])* + H*", "rev-vdW-DF2": [0.26, 1.57, -2.4, 0.2, 2.0], "r²SCAN+rVV10": [0.27, 1.71, -3.9, -1.0, 1.0], "optB88-vdW": [0.21, 1.6, -2.7, 0.0, 1.8], "RPBE": [0.33, 1.71, -3.8, -1.0, 1.0], "bonds_at_the_saddle": "C–H 1.58 Å", "log10_prefactor": 14.0}, {"step": "Ni(cyclo[CCHCHCHCH])* → Ni* + cyclo[CCHCHCHCH]*", "rev-vdW-DF2": [0.49, 1.46, -1.6, 1.0, 2.9], "r²SCAN+rVV10": [0.84, 1.75, -4.6, -1.5, 0.8], "optB88-vdW": [0.36, 1.39, -0.9, 1.7, 3.4], "RPBE": [0.53, 1.59, -3.0, -0.1, 2.0], "bonds_at_the_saddle": "Ni–C 3.08 Å", "log10_prefactor": 13.9}, {"step": "cyclo[CCHCHCHCH]* → cyclo[CCCHCHCH]* + H*", "rev-vdW-DF2": [-0.36, 1.36, 0.0, 2.3, 3.9], "r²SCAN+rVV10": [-0.53, 1.3, 0.6, 2.8, 4.3], "optB88-vdW": [-0.41, 1.38, -0.2, 2.1, 3.7], "RPBE": [-0.24, 1.52, -1.7, 0.9, 2.7], "bonds_at_the_saddle": "C–H 1.65 Å", "log10_prefactor": 14.2}, {"step": "(Cp)* + H* → CpH*", "values": "as above"}, {"step": "CpH* → CpH(g)", "values": "as above"}, {"step": "2 H* → H2*", "times": "1/2", "rev-vdW-DF2": [0.8, 1.05, 2.4, 4.2, 5.6], "r²SCAN+rVV10": [0.92, 1.19, 0.9, 3.0, 4.5], "optB88-vdW": [0.87, 1.13, 1.5, 3.5, 5.0], "RPBE": [0.73, 1.05, 2.3, 4.2, 5.6], "bonds_at_the_saddle": "H–H 0.92 Å", "log10_prefactor": 13.4}, {"step": "H2* → H2(g)", "times": "1/2", "rev-vdW-DF2": [0.05, 0.05, 11.5, 11.4, 11.3], "r²SCAN+rVV10": [0.05, 0.05, 11.5, 11.4, 11.3], "optB88-vdW": [0.06, 0.06, 11.3, 11.3, 11.2], "RPBE": [-0.01, 0.0, 12.1, 11.9, 11.8], "log10_prefactor": 11.8}, {"step": "Ni* → Ni(s)", "values": "as above"}, {"step": "Ni2Al3(s) → 2 NiAl(s) + Al*", "reaction_energy_eV": {"rev-vdW-DF2": 0.41, "r²SCAN+rVV10": 0.47, "optB88-vdW": 0.44, "RPBE": 0.33}}, {"step": "1/3 Ni(s) + Al* → 1/3 NiAl3(s)", "times": "3", "reaction_energy_eV": {"rev-vdW-DF2": -0.47, "r²SCAN+rVV10": -0.54, "optB88-vdW": -0.41, "RPBE": -0.43}}, {"step": "1/2 NiAl3(s) → 1/2 NiAl(s) + Al*", "times": "2", "reaction_energy_eV": {"rev-vdW-DF2": 0.09, "r²SCAN+rVV10": 0.14, "optB88-vdW": 0.04, "RPBE": 0.05}}]}, "by_thermodynamics": {"about": "Each reactant's most favourable overall reaction by itself or with the film, whatever its rate, among the calculated solids and this network's gases, by rev-vdW-DF2's free energy at 300 °C.", "NiCp2": {"reaction": "Ni2Al3(s) + NiCp2(g) → 3 NiAl(s) + 15/2 C(s) + 5/2 CH4(g)", "electronic energy, and free energy at 200, 300 and 400 °C with each gas at 1 bar, in eV": {"rev-vdW-DF2": [-6.35, -7.07, -7.21, -7.33], "r²SCAN+rVV10": [-6.23, -6.95, -7.09, -7.21], "optB88-vdW": [-6.35, -7.07, -7.21, -7.33], "RPBE": [-5.18, -5.9, -6.04, -6.17]}, "agreement": "The functionals agree on the sign at 300 °C, where they differ by up to 1.17 eV, or 17% of its mean size."}, "Al(CH3)3": {"reaction": "Al(CH3)3(g) → 1/4 Al4C3(s) + 9/4 CH4(g)", "electronic energy, and free energy at 200, 300 and 400 °C with each gas at 1 bar, in eV": {"rev-vdW-DF2": [-1.58, -1.92, -1.98, -2.05], "r²SCAN+rVV10": [-1.71, -2.04, -2.11, -2.17], "optB88-vdW": [-1.54, -1.87, -1.94, -2.01], "RPBE": [-1.28, -1.62, -1.69, -1.75]}, "agreement": "The functionals agree on the sign at 300 °C, where they differ by up to 0.42 eV, or 22% of its mean size."}}, "decomposition_in_the_gas": {"method": "Single points in Gaussian bases in our DFT code, on PBE0-D3(BJ) structures, for the single steps that a search with the learned potential OrbMol-v2 found likeliest. Saddles have transition-state theory's rates, and bonds that break without one a ceiling, from rejoining at every collision. The rates are for 10 Pa of the vapour in 100 Pa of N2, and are forward ones alone, so less is lost where the products rejoin. Surfaces, chains and routes of several steps aren't counted, and can be far faster. Against 5 measured rates of silanes' and aluminium alkyls' eliminations at high pressure, the rates were off by a mean factor of 18.1 in ωB97M-V, 19.8 in PBE0-D3(BJ) and 86.0 in r²SCAN-D4. As free-energy barriers, in ωB97M-V, 8 differences between them of over 0.2 eV (0.68 on average) were 29% off, and 100% had the right sign. So ωB97M-V missed our pass mark (tenfold, with differences under 50% off and 85% right in sign). No transition metal's rate was checked, nor the slowing at low pressure. These rates aren't in the simulation.", "NiCp2": {"fastest_at_400_°C": "NiCp2 → NiCp + Cp", "doubts": ["Some of these results are doubtful; see the notes after them."], "log10 of a ceiling on the calculated channels' forward rate per second at 200, 300 and 400 °C": {"ωB97M-V": [-16.3, -10.0, -5.5], "PBE0-D3(BJ)": [-17.3, -10.8, -6.2], "r²SCAN-D4": [-20.6, -13.5, -8.5], "ωB97M(2)": [-19.8, -12.8, -7.9], "CCSD(T)": [-20.6, -13.5, -8.5]}, "notes_on_the_results": {"doubts": ["ωB97M-V's energy of NiCp2 → NiCp + Cp is 38 kJ/mol below CCSD(T)'s 390 (both electronic), so the main value is unsure."]}}, "Al(CH3)3": {"fastest_at_400_°C": "Al(CH3)3 → Al(CH3)2 + CH3", "log10 of a ceiling on the calculated channels' forward rate per second at 200, 300 and 400 °C": {"ωB97M-V": [-21.6, -14.8, -9.9], "PBE0-D3(BJ)": [-18.9, -12.6, -8.1], "r²SCAN-D4": [-17.6, -11.4, -7.1], "ωB97M(2)": [-21.1, -14.3, -9.6], "CCSD(T)": [-20.3, -13.7, -9.0]}}}}, "simulated_growth": {"about": "Simulated every 25 °C. Growth is the metal's atoms a nm² in the last cycle, and counts from 0.15. It's unlimited, as in chemical vapour deposition, if it's over 30 or if a dose of the precursor by itself still deposits over a quarter as much after 200 to 1,900 s of it, on the shared steps, which lack any traps or routes that this cycle's add. That deposit may then still be changing, by tenfold or more. What one reactant deposits otherwise is named at about that share, and etching is a net loss of the metal. Such rates assume an endless supply of gas. Self-limited growth needn't be saturated, since the cycle may clear the residues that stop a reactant by itself. A window is where growth is self-limited, the metal's share of the deposit is within 9 at.% of the film's, the precursor doesn't go on depositing with its residues, and no foreign solid is named. One is named only if it's favoured at the end of every dose (in unlimited growth, of the precursor's), among the elements and the incomplete set of compounds, nearly all binary, that were calculated. The face also has to hold over one atom a nm² of each of its foreign elements, even if only in whole ligands, so a solid may be favoured within a window too. Of several, the one that gains most for each of its atoms is named, though another may be more stable. All four functionals put every checked deposition from a halide, a carbonyl or RuO4 too far uphill, by about half of its enthalpy's mean size, so a lack of growth, or etching, may be false even where they agree.", "doubt": "The precursor's carbon has no sink in the model's main runs, so any that stays shuts the face, and limits the growth by assumption. A lack of deposition by the precursor alone, or a window's upper end, is therefore no sign that it's stable. In the other limit, if its carbon can also become graphite with no barrier, which may be too easy, the precursor alone first goes on depositing at 450 °C in rev-vdW-DF2. Only bare C atoms and chains become graphite, so any other fragments can jam the face, and delay that by over 100 K. In rev-vdW-DF2 at 125 to 150 °C a dose converts or removes nearly all of the main solid in the one layer within reach, so with a deeper reach it might go on.", "rev-vdW-DF2": {"outcomes": {"50 to 75 °C": "no growth of Ni2Al3", "100 °C": "no growth of Ni2Al3, with solid C favoured", "125 to 150 °C": "no growth of Ni2Al3, with solid C favoured; a dose converts or removes nearly all of the main solid within reach, so the amounts may depend on that assumed depth", "175 to 325 °C": "no growth of Ni2Al3, with solid C favoured", "350 °C": "no growth of Ni2Al3, with solid C favoured; the co-reactant by itself, from the clean face, goes on depositing its own metal", "375 to 650 °C": "the cycles deposit an excess of the co-reactant's metal, with solid C favoured; the co-reactant by itself, from the clean face, goes on depositing its own metal"}, "°C": [100, 150, 200, 250, 300, 350, 400], "Ni in a cycle": [0, 0.0061, 0, 0, 0, 0, 0], "Al in a cycle": [0, 0, 0, 0, 0.024, 0.37, 3.7], "Ni from the precursor alone, with no sink for its carbon": [0, 0, 0, 0, 0, 0, 0], "Ni from the precursor alone, if its residues can form solids, and its carbon graphite, with no barrier": [0, 0, 0, 0, 0, 0, 0], "atoms from Al(CH3)3 alone, in one dose after a long exposure of the clean face": [0, 0, 0, 0, 0.028, 0.37, 3.6], "still_changing_in_the_last_cycle": "175 and 300 to 325 °C", "where_the_film_loses_almost_only_Al,_which_can't_last": "50 °C", "C left in broken ligands by its first dose": [15, 15, 15], "at_350_°C_where_the_cycles_give_no_growth": {"left_on_each_nm2": {"Al*": 12, "Al(CH3)*": 5.8, "cyclo[CCCHCHCH]*": 3.0, "C*": 2.8}, "most_limiting_step": "The face is still slowly filling with C, of which the doses remove less than they bring."}}, "r²SCAN+rVV10": {"outcomes": {"50 to 125 °C": "no growth of Ni2Al3", "150 °C": "no growth of Ni2Al3, with solid C favoured", "175 °C": "no growth of Ni2Al3, with solid C favoured; a dose converts or removes nearly all of the main solid within reach, so the amounts may depend on that assumed depth", "200 to 250 °C": "no growth of Ni2Al3, with solid C favoured", "275 to 300 °C": "no growth of Ni2Al3, with solid C favoured; the co-reactant by itself, from the clean face, goes on depositing its own metal", "325 to 650 °C": "the cycles deposit an excess of the co-reactant's metal, with solid C favoured; the co-reactant by itself, from the clean face, goes on depositing its own metal"}, "°C": [100, 150, 200, 250, 300, 350, 400], "Ni in a cycle": [0, 0, 0, 0, 0, 0, 0], "Al in a cycle": [0, 0, 0, 0.049, 0.77, 8.7, 68], "Ni from the precursor alone, with no sink for its carbon": [0, 0, 0, 0.011, 0, 0, 0], "Ni from the precursor alone, if its residues can form solids, and its carbon graphite, with no barrier": [0, 0, 0, 0.011, 0, 0, 0.009], "atoms from Al(CH3)3 alone, in one dose after a long exposure of the clean face": [0, 0, 0, 0.041, 0.77, 8.7, 67], "still_changing_in_the_last_cycle": "475 °C", "C left in broken ligands by its first dose": [0, 0.71, 3.1, 7.0, 12, 13], "at_300_°C_where_the_cycles_give_no_growth": {"left_on_each_nm2": {"Al*": 6.3, "Al(CH3)*": 5.7, "cyclo[CCCHCHCH]*": 2.3, "CH*": 1.9}, "most_limiting_step": "The face is still slowly filling with C, of which the doses remove less than they bring."}}, "optB88-vdW": {"outcomes": {"50 to 75 °C": "no growth of Ni2Al3", "100 to 325 °C": "no growth of Ni2Al3, with solid C favoured", "350 to 375 °C": "no growth of Ni2Al3, with solid C favoured; the co-reactant by itself, from the clean face, goes on depositing its own metal", "400 to 650 °C": "the cycles deposit an excess of the co-reactant's metal, with solid C favoured; the co-reactant by itself, from the clean face, goes on depositing its own metal"}, "°C": [100, 150, 200, 250, 300, 350, 400], "Ni in a cycle": [0, 0.0095, 0, 0, 0, 0, 0], "Al in a cycle": [0, 0.0083, 0.0055, 0, 0.0062, 0.3, 2.8], "Ni from the precursor alone, with no sink for its carbon": [0, 0, 0, 0, 0, 0, 0], "Ni from the precursor alone, if its residues can form solids, and its carbon graphite, with no barrier": [0, 0, 0, 0, 0, 0, 0], "atoms from Al(CH3)3 alone, in one dose after a long exposure of the clean face": [0, 0, 0, 0, 0.0086, 0.29, 2.8], "still_changing_in_the_last_cycle": "325 °C", "C left in broken ligands by its first dose": [15, 16, 16], "at_375_°C_where_the_cycles_give_no_growth": {"left_on_each_nm2": {"Al*": 9.2, "Al(CH3)*": 6.0, "cyclo[CCCHCHCH]*": 3.1, "C*": 2.6}, "most_limiting_step": "The face is still slowly filling with C, of which the doses remove less than they bring."}}, "RPBE": {"outcomes": {"50 to 150 °C": "no growth of Ni2Al3", "175 to 275 °C": "no growth of Ni2Al3, with solid C favoured", "300 °C": "no growth of Ni2Al3, with solid C favoured; the co-reactant by itself, from the clean face, goes on depositing its own metal", "325 to 650 °C": "the cycles deposit an excess of the co-reactant's metal, with solid C favoured; the co-reactant by itself, from the clean face, goes on depositing its own metal"}, "°C": [100, 150, 200, 250, 300, 350, 400], "Ni in a cycle": [0, 0, 0, 0, 0, 0, 0], "Al in a cycle": [0, 0, 0, 0.017, 0.36, 3.6, 20], "Ni from the precursor alone, with no sink for its carbon": [0, 0, 0, 0, 0, 0, 0], "Ni from the precursor alone, if its residues can form solids, and its carbon graphite, with no barrier": [0, 0, 0, 0, 0, 0, 0], "atoms from Al(CH3)3 alone, in one dose after a long exposure of the clean face": [0, 0, 0, 0.0091, 0.32, 3.3, 19], "still_changing_in_the_last_cycle": "275 °C", "C left in broken ligands by its first dose": [0, 0, 0, 0, 0], "at_300_°C_where_the_cycles_give_no_growth": {"left_on_each_nm2": {"Al*": 11, "CH*": 3.9, "Al(CH3)*": 3.4, "C*": 0.66}}}, "rev-vdW-DF2, if every adsorbate crowds every other": {"50 to 150 °C": "no growth of Ni2Al3", "175 to 350 °C": "no growth of Ni2Al3, with solid C favoured", "375 to 425 °C": "no growth of Ni2Al3, with solid C favoured; the co-reactant by itself, from the clean face, goes on depositing its own metal", "450 to 600 °C": "the cycles deposit an excess of the co-reactant's metal, with solid C favoured; the co-reactant by itself, from the clean face, goes on depositing its own metal", "625 to 650 °C": "the cycles deposit an excess of the co-reactant's metal, off the film's composition, with solid C favoured; the co-reactant by itself, from the clean face, goes on depositing its own metal"}}, "one_simulated_cycle": {"about": "Cycle 100 of rev-vdW-DF2's simulation at 400 °C, on each nm². Only the largest amounts are given.", "doses": [{"dose": "NiCp2", "gases_given_off_less_taken_up": {"Al(CH3)3(g)": 0.22, "CH3(g)": 0.12}, "left_after_its_purge": {"Al*": 12, "Al(CH3)*": 4.3, "C*": 3.6, "cyclo[CCCHCHCH]*": 3.0}, "change_in_solids": {"Al(s)": 0.56}}, {"dose": "Al(CH3)3", "gases_given_off_less_taken_up": {"CH3(g)": 11, "Al(CH3)3(g)": -3.9, "H2(g)": 0.014}, "left_after_its_purge": {"Al*": 12, "Al(CH3)*": 5.1, "C*": 3.6, "cyclo[CCCHCHCH]*": 3.0}, "change_in_solids": {"Al(s)": 3.1}}], "atoms_still_piling_up_in_each_cycle": {"C": 0.0085, "H": 0.0057}}, "simulated_window_up_to_400_°C": {"rev-vdW-DF2": "none", "r²SCAN+rVV10": "none", "optB88-vdW": "none", "RPBE": "none", "agreement": "No functional has one.", "rev-vdW-DF2, if every adsorbate crowds every other": "none"}}